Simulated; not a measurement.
{"formula": "SrCaZnSb2", "space_group": "Cmc2_1", "property": "band gap", "method": {"name": "HSE06, without phonons or spin–orbit coupling, but for the values that name the coupling", "program": "dft"}, "notes": ["HSE06's band edges were sought on its k-mesh, at points where the ground state's bands lie at or near their edges, and where its own levels pointed to a narrower gap. So a place that symmetry doesn't fix is usually taken from those bands, and is only rough.", "The change that spin–orbit coupling makes to the gap is from HSE06 made self-consistent with it.", "In our tests on 16 gaps under 4 eV, HSE06 with the coupling was 0.2 eV narrower than measured on average, and it can be 1 eV narrower in an ionic crystal.", "Coordinates of k are in the reciprocal axes of the conventional cell."], "structure": {"cell": {"a": 4.585, "b": 17.621, "c": 7.234}, "sites": [["Sr", "4a", 0, 0.202, 0], ["Ca", "4a", 0, 0.0168, 0.282], ["Zn", "4a", 0, 0.41, 0.1233], ["Sb", "4a", 0, 0.1629, 0.5261], ["Sb", "4a", 0, 0.4365, 0.5027]], "relaxed_in": "r²SCAN+rVV10", "starting_structure": "a calculated one from the Open Quantum Materials Database"}, "values": {"band_gap_eV": 0.58, "gap_type": "indirect", "valence_top_at": "Γ", "conduction_bottom_at": "zone-boundary point k = (0, 1, 0)", "least_direct_gap_eV": 0.91, "least_direct_gap_at": "near k = (0, 0.34, 0)", "band_gap_with_spin_orbit_eV": 0.42, "least_direct_gap_with_spin_orbit_eV": 0.74}, "ground_state": {"method": "r²SCAN+rVV10", "program": "dft", "energy_above_hull_meV_per_atom": 0, "band_gap_eV": 0.4, "band_gap_with_spin_orbit_eV": 0.25, "magnetic_order": "none"}, "notes_on_the_results": {"on_the_method": {"known_error": "In our tests on 27 semiconductors to which it gave under 1 eV, HSE06 missed the measured gap by 0.2 eV on average."}}, "run_times": {"this_property": ["HSE06 single point with band energies, 2 runs (10 atoms): 26 s (48 k-points, bands at 1 k-point) and 27 s (36 k-points, bands at 2 k-points) on 16 vCPUs (AMD EPYC).", "HSE06+SOC single point with band energies (10 atoms, 36 k-points, bands at 2 k-points): 2.0 min on 32 vCPUs (AMD EPYC).", "Together these used 77 vCPU-minutes."]}}